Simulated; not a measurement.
{"formula": "CaYInBr6", "space_group": "P-31c", "property": "relaxed structure and formation energy", "method": {"name": "r²SCAN+rVV10", "program": "dft"}, "notes": ["A learned potential took the relaxation's first steps, and DFT finished it. No distortion of lower symmetry was looked for, except any that an order of spins or orbitals brings, so the crystal may be unstable against one.", "The hull is built from a list of measured and predicted phases of these elements, in the same method. Most of those were relaxed by a learned potential and then loosely by DFT, which in a few left the potential's cell as it was.", "In our tests the cohesive energies of 22 transition metals missed by 0.4 eV per atom on average, and a compound carries its elements' errors in proportion.", "Through its 6 Br, Ca shares edges with 3 Y, and corners with 6 In. Through its 6 Br, Y shares edges with 3 Ca, and corners with 6 In. Through its 6 Br, In shares corners with 6 Ca and 6 Y.", "Our list of phases has no other structure of this formula, so none was compared.", "The gap of a halide in r²SCAN+rVV10 is typically 25 to 35% too narrow, by our tests."], "values": {"formation_energy_eV_per_atom": -1.863, "energy_above_hull_meV_per_atom": 23, "cohesive_energy_eV_per_atom": 3.87, "band_gap_eV": 3.16, "gap_is_direct": false, "least_direct_gap_eV": 3.36, "density_g_per_cm3": 3.78, "volume_Å3_per_atom": 35.33, "magnetic_order": "none", "dimensions_of_bonding": 3, "is_polar": false, "nearest_neighbours_Å": {"Y–Br": 2.8, "Ca–Br": 2.88, "In–Br": 3.25}, "neighbours": {"Ca": "6 Br at 2.88 Å [CaBr₆ octahedron, angles 82 to 97°]", "Y": "6 Br at 2.80 Å [YBr₆ octahedron, angles 85 to 97°]", "In": "6 Br at 3.25 Å [InBr₆ octahedron, angles 87 to 93°]", "Br": "1 Y at 2.80 Å, 1 Ca at 2.88 Å and 1 In at 3.25 Å"}, "lowest_mixture_of_other_formulas": [{"formula": "YIn2Br5", "space_group": "Pnma", "share_of_atoms": 0.444, "formation_energy_eV_per_atom": -1.453, "structure_is_from": "Alexandria"}, {"formula": "CaBr2", "space_group": "R-3m", "share_of_atoms": 0.333, "formation_energy_eV_per_atom": -2.298, "structure_is_from": "Alexandria"}, {"formula": "YBr3", "space_group": "R-3", "share_of_atoms": 0.222, "formation_energy_eV_per_atom": -2.132, "structure_is_by_analogy": true}], "energy_above_that_mixture_meV_per_atom": 23}, "structure": {"cell": {"a": 7.354, "c": 13.579}, "sites": [["Ca", "2c", "1/3", "2/3", 0.25], ["Y", "2d", "2/3", "1/3", 0.25], ["In", "2b", 0, 0, 0], ["Br", "12i", 0.0087, 0.3742, 0.6304]], "relaxed_in": "r²SCAN+rVV10", "before_relaxation": {"source": "a calculated one from the Alexandria database", "space_group": "P-31c", "cell": {"a": 7.446, "c": 14.283}, "sites": [["Ca", "2c", "1/3", "2/3", 0.25], ["Y", "2d", "2/3", "1/3", 0.25], ["In", "2b", 0, 0, 0], ["Br", "12i", 0.0099, 0.3726, 0.6362]]}}, "notes_on_the_results": {"notes": ["The formation energy is relative to fcc Ca, hcp Y (ferromagnetic in r²SCAN+rVV10, unlike the real metal; the moments lower that metal by about 40 meV per Y atom), fcc In and solid Br₂.", "The CaBr₂ in the mixture lies 7 meV per atom below a measured form, which is in space group Pnnm (COD 4031227).", "No moments survive from a start with parallel spins.", "The band gap is indirect, from Γ to M. The least direct gap lies at Γ."], "on_the_method": {"known_error": "On compounds with a large volume per atom in our tests, it missed measured formation enthalpies by 0.06 eV per atom and volumes by 1.7% on average. Its competing phases and elements may have used any of our builds. Put on one zero, their energies agreed within 0.13 meV per atom in nine of ten, but about one magnetic run in fifty ended in another state."}}, "run_times": {"relaxation_and_ground_state": ["The learned potential PET-MAD, first guess at the structure, which DFT may not use (18 atoms): 11 s on 4 vCPUs (AMD EPYC).", "r²SCAN+rVV10 single point (18 atoms, 18 k-points, spin-polarised): 37 s on 4 vCPUs (Intel Xeon).", "r²SCAN+rVV10 relaxation, 2 runs (18 atoms): 14 s (75 k-points, 2 steps) and 16 s (18 k-points, 6 steps) on 16 vCPUs (Intel Xeon).", "r²SCAN+rVV10 single point with band energies (18 atoms, 18 k-points, bands at 29 k-points): 14 s on 16 vCPUs (Intel Xeon).", "r²SCAN+rVV10 single point with band energies (18 atoms, 18 k-points, bands at 9 k-points): 22 s on 4 vCPUs (Intel Xeon).", "Together these used 16 vCPU-minutes."]}}